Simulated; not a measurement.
{"formula": "GaSb", "crystal": "GaSb", "space_group": "F-43m", "property": "the lattice thermal conductivity of a pure crystal", "method": {"programs": "VASP 6.6.1 for the forces, phono3py 4.13 for three-phonon scattering and the Boltzmann equation, FourPhonon 1.3 for four-phonon scattering, and our own scripts for the sum over the three lowest branches, isotope scattering (by Tamura's formula), relaxations and force constants", "steps": ["The pure crystal was relaxed in each method, at 0 K and with no thermal expansion. HSE06's was relaxed in r²SCAN with the hybrid's change in the forces and stress added, as found in a supercell of 64 atoms.", "Its harmonic force constants come from moving each atom by ±0.02 Å, in r²SCAN in a supercell of 216 atoms. HSE06's and PBEsol's are those, plus the method's own difference from r²SCAN in 64 atoms. Each supercell has one k-point, away from Γ, and a cutoff of 420 eV. The host's Ga has its d shell in the PAW core. The dipoles' long-range part has VASP's Born charges in PBEsol, and the electronic permittivity in r²SCAN from our DFT code. It's multiplied by 1.07 in HSE06 and 0.92 in PBEsol, as fitted to their distant force constants.", "Its third- and fourth-order constants were fitted to the forces in small, randomly shaken supercells, in r²SCAN and in PBEsol. HSE06 has no fit of its own. It takes r²SCAN's, with the third order multiplied by 1.07, the ratio of the two methods' cubic forces in one shaken supercell.", "The conductivity is the lattice's alone, with three-phonon, four-phonon and natural isotope scattering, and is a mean over directions unless one is named. Relaxation times were summed over a mesh of 29,791 wavevectors, except in the three lowest branches, which our own script summed over 6,000 distinct ones that crowd towards Γ. There the three- and four-phonon rates are interpolated, with the three-phonon ones near Γ calculated on meshes two and four times as fine. For longer waves than were calculated, both are taken to fall as the square of the frequency. What the full solution of the Boltzmann equation adds to the relaxation times' result was taken from a mesh of 9,261 wavevectors, and the tunnelling between branches was added."], "known_error": "Against measurements on 12 pure diamond, zincblende and wurtzite crystals at 300 K, the conductivity is typically off by 6% in r²SCAN, 7% in HSE06 and 8% in PBEsol, and ten are within 20% in every method. CdTe and ZnTe are 22 to 64% too high, though those samples conduct about a quarter less than handbooks give. No oxide, and no other structure, was among them. "}, "results": {"r²SCAN": {"mean_conductivity_W_per_m_K": {"200 K": 58.8, "300 K": 36.0, "400 K": 25.2, "600 K": 15.2}, "at_300_K_W_per_m_K": {"with no isotope scattering": 36.9, "with boundaries that limit free paths to 20 nm": 4.6, "with boundaries that limit free paths to 100 nm": 11.0, "with boundaries that limit free paths to 1000 nm": 23.4}, "below_which_10_50_and_90_percent_of_the_heat_is_carried_by_relaxation_times_at_300_K": {"frequency_THz": [0.47, 1.2, 2.7], "free_path_nm": [34, 530, 2800]}, "highest_phonon_THz": 6.98, "the_three_speeds_of_sound_averaged_over_directions_km_per_s": [2.31, 2.6, 4.25]}, "PBEsol": {"mean_conductivity_W_per_m_K": {"200 K": 49.8, "300 K": 29.6, "400 K": 20.4, "600 K": 11.8}, "at_300_K_W_per_m_K": {"with no isotope scattering": 30.4, "with boundaries that limit free paths to 20 nm": 4.13, "with boundaries that limit free paths to 100 nm": 9.46, "with boundaries that limit free paths to 1000 nm": 19.6}, "below_which_10_50_and_90_percent_of_the_heat_is_carried_by_relaxation_times_at_300_K": {"frequency_THz": [0.4, 1.2, 2.2], "free_path_nm": [31, 420, 2900]}, "highest_phonon_THz": 6.89, "the_three_speeds_of_sound_averaged_over_directions_km_per_s": [2.16, 2.46, 4.11]}}, "structure": {"cell_in_Å": {"r²SCAN": {"a": 6.136}, "PBEsol": {"a": 6.127}}, "sites_in_r²SCAN": [["Ga", "4a", 0.0, 0.0, 0.0], ["Sb", "4c", 0.25, 0.25, 0.25]], "starting_structure": "a calculated one from the Materials Project"}, "notes": ["The pure crystal's band gap closes, or nearly so, at Γ in PBEsol. The supercells' k-points avoid Γ, and have a gap."], "run_times": ["r²SCAN relaxation of the host in VASP (2 atoms): 95 s on 16 vCPUs (AMD EPYC).", "r²SCAN single point of the host's supercell in VASP, 36 runs (64 to 216 atoms): 35 to 504 s each on 32 vCPUs (AMD EPYC, Intel Xeon).", "r²SCAN force constants of the host in VASP, 2 runs (216 atoms): 1,492 to 1,723 s each on 32 vCPUs (Intel Xeon).", "the choice of shaken supercells: 1 s on 4 vCPUs (Intel Xeon).", "r²SCAN forces in a shaken supercell of the host in VASP, 38 runs (16 to 32 atoms): 54 to 290 s each on 16 vCPUs (AMD EPYC, Intel Xeon).", "PBEsol relaxation of the host in VASP (2 atoms): 42 s on 16 vCPUs (AMD EPYC).", "PBEsol Born charges of the host in VASP (2 atoms): 83 s on 32 vCPUs (AMD EPYC).", "the fit of the host's anharmonic force constants, 2 runs: 3 to 4 s each on 16 vCPUs (Intel Xeon).", "three-phonon and isotope scattering in phono3py, 3 runs: 420 to 628 s each on 16 vCPUs (AMD EPYC, Intel Xeon).", "four-phonon scattering in FourPhonon, 12 runs: 15 to 25 s each on 16 vCPUs (AMD EPYC, Intel Xeon).", "three-phonon scattering near Γ, on finer meshes, in phono3py, 9 runs: 71 to 230 s each on 16 vCPUs (AMD EPYC, Intel Xeon).", "the pure crystal's Boltzmann equation in phono3py, 3 runs: 117 to 144 s each on 16 vCPUs (Intel Xeon).", "HSE06 single point of the host's supercell in VASP, 20 runs (64 atoms): 160 to 3,637 s each on 32 vCPUs (AMD EPYC, Intel Xeon).", "r²SCAN relaxation of the host, with the hybrid's change in its forces and stress added, in VASP, 2 runs (2 atoms): 83 to 89 s each on 16 vCPUs (Intel Xeon).", "HSE06 force constants of the host in VASP, 2 runs (64 atoms): 509 to 609 s each on 32 vCPUs (AMD EPYC, Intel Xeon).", "r²SCAN force constants of the host in VASP, 2 runs (64 atoms): 309 to 355 s each on 16 vCPUs (AMD EPYC).", "PBEsol single point of the host's supercell in VASP, 16 runs (64 atoms): 19 to 32 s each on 32 vCPUs (AMD EPYC, Intel Xeon).", "PBEsol force constants of the host in VASP, 2 runs (64 atoms): 122 to 123 s each on 16 vCPUs (AMD EPYC).", "PBEsol forces in a shaken supercell of the host in VASP, 38 runs (16 to 32 atoms): 29 to 181 s each on 16 vCPUs (AMD EPYC, Intel Xeon)."]}